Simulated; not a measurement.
{"formula": "Rb6AuI2Br3", "space_group": "C2/m", "property": "Mössbauer parameters", "of": {"nucleus": "197Au"}, "method": {"name": "r²SCAN+rVV10", "program": "dft", "known_error": "Those of linear gold(I) were 11 to 38% too small, and those of square-planar gold(III) up to 1.9 mm/s off, most of all where the measured one is near zero."}, "notes": ["Spin–orbit coupling is left out, which can move the gradients at and beside Au and I. In our tests it moved some heavy elements' by next to nothing, and Bi's in Bi₂Se₃ by over half.", "The line was fitted to shifts from −1.47 to +2.45 mm/s, so one outside that range may be further off.", "The remaining notes are on the crystal's structure and ground state.", "In our tests on compounds of Rh, Ir, Pd, Pt or Au with oxygen or a halogen, the gap in r²SCAN+rVV10 was typically 30 to 50% narrower than HSE06's, which may itself be too wide."], "structure": {"cell": {"a": 21.619, "b": 4.945, "c": 9.93, "beta": 103.62}, "sites": [["Rb", "4i", 0.1625, 0, 0.5937], ["Rb", "4i", 0.1664, 0, 0.0706], ["Rb", "4i", 0.4954, 0, 0.2489], ["Au", "2a", 0, 0, 0], ["I", "4i", 0.3341, 0, 0.668], ["Br", "2c", 0, 0, 0.5], ["Br", "4i", 0.332, 0, 0.1653]], "relaxed_in": "r²SCAN+rVV10", "starting_structure": "a calculated one from the Alexandria database"}, "values": {"sites": {"Au": {"isomer_shift_mm_per_s": null, "quadrupole_splitting_mm_per_s": 0.19, "Vzz_1e21_V_per_m2": 1.7, "asymmetry": 0.69, "Vzz_axis": "at 47° to its shortest bond (to Rb)"}}}, "ground_state": {"method": "r²SCAN+rVV10", "program": "dft", "energy_above_hull_meV_per_atom": 27, "magnetic_order": "none"}, "notes_on_the_results": {"notes": ["The parameters are for atoms at rest. Velocities are for the γ ray of 77.3 keV. The splitting has the sign of eQVzz, for the ground level's tabulated quadrupole moment Q of +547 mb (Stone, IAEA, INDC(NDS)-0833, 2021).", "At Au the isomer shift comes out as +8.33 mm/s.", "By Löwdin's projections in the DFT code, Au's d orbitals hold 9.97 electrons, and dxy + dx²−y² − (dxz + dyz)/2 − dz² is 0.00, with z along the axis of Vzz. These counts move charge from anions to cations, so they compare only between sites with like neighbours, and to about 0.03 electron. A positive imbalance makes Vzz more positive, but uneven p orbitals, which aren't counted, often outweigh it.", "The isomer shift is against a source in Pt, from the density at the nucleus by a straight line that is fitted to the measured shifts of 12 sites. It misses those by nearly a fifth of their range, so the shift isn't given as a value."]}, "run_times": {"this_property": ["r²SCAN+rVV10 single point with electric field gradients (12 atoms, 96 k-points): 21 s on 4 vCPUs (Intel Xeon).", "r²SCAN+rVV10 single point (12 atoms, 96 k-points): 27 s on 16 vCPUs (Intel Xeon).", "Together these used 8.6 vCPU-minutes."]}}